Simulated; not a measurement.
{"formula": "CeO2", "space_group": "Fm-3m", "property": "the elastic constants, and the bulk, shear and Young's moduli", "method": {"name": "small strains, starting from the crystal as relaxed in AM05", "program": "VASP 6.6.1", "run_in": "AM05", "as_run": ["VASP strained the relaxed crystal, in AM05."], "in_general": "The cell is strained slightly along each independent direction, its atoms are relaxed, and the elastic constants are read from the stresses, in the ground state's own method and magnetic order. The moduli are Hill's means for a dense polycrystal at 0 K. They say how a perfect crystal gives at first, and nothing of when it yields or breaks. Our DFT code, VASP or ABINIT gives the forces and stresses, and our own scripts fit the constants to them. Outside our DFT code they also relax the atoms, and they correct VASP's stress for its cutoff."}, "notes": ["VASP strained the relaxed crystal, in AM05."], "values": {"bulk_modulus_in_GPa": 187, "shear_modulus_in_GPa": 78, "Young's_modulus_in_GPa": 206}, "structure": {"cell": {"a": 5.404}, "sites": [["Ce", "4a", 0, 0, 0], ["O", "8c", 0.25, 0.25, 0.25]], "relaxed_in": "AM05", "starting_structure": "a measured one from the Crystallography Open Database"}, "notes_on_the_results": {"notes": ["Elastic constants in GPa (atoms relaxed under strains of about 1%): C₁₁ = 352, C₁₂ = 104, C₄₄ = 57.1.", "A polycrystal, by Hill's mean: bulk modulus 187 GPa, shear modulus 78.3 GPa, Young's modulus 206 GPa, Poisson's ratio 0.32."]}, "run_times": {"this_calculation": ["The learned potential PET-OMat, finite-difference Hessian to precondition DFT's relaxation, 2 runs (3 atoms): 9 s each on 4 vCPUs (AMD EPYC).", "VASP, AM05 relaxation in a fixed cell for the elastic constants, 2 runs (3 atoms, 432 k-points, 2 steps): 30 to 33 s each on 16 vCPUs (AMD EPYC).", "Together these used 18 vCPU-minutes."]}}